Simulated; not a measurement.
{"formula": "Ti2AlC", "space_group": "P6_3/mmc", "property": "relaxed structure and ground state", "method": {"name": "PBEsol", "program": "dft", "in_general": "The crystal is relaxed with density functional theory in a plane-wave PAW code, using PBEsol, a GGA functional, with spin. DFT starts from a learned potential's guess (PET-MAD or PET-OMat) where that lies near the starting structure, and from the starting structure too where the guess goes far. A few collinear magnetic orders are tried wherever a moment survives, and the relaxation keeps the starting symmetry unless such an order lowers it. All this is at 0 K, for perfectly ordered crystals, without zero-point energy, spin–orbit coupling, a Hubbard U or long-range dispersion forces."}, "structure": {"cell": {"a": 3.038, "c": 13.636}, "sites": [["Ti", "4f", "1/3", "2/3", 0.5833], ["Al", "2c", "1/3", "2/3", 0.25], ["C", "2a", 0, 0, 0]], "relaxed_in": "PBEsol", "starting_structure": "a calculated one from the Materials Project", "before_relaxation": {"space_group": "P6_3/mmc", "cell": {"a": 3.057, "c": 13.686}, "sites": [["Ti", "4f", "1/3", "2/3", 0.584], ["Al", "2c", "1/3", "2/3", 0.25], ["C", "2a", 0, 0, 0]]}}, "values": {"volume_Å3_per_atom": 13.62, "density_g_per_cm3": 4.11, "formation_energy_eV_per_atom": -0.753, "band_gap_eV": 0.0, "magnetic_order": "none"}, "notes_on_the_results": {"notes": ["Relaxed Ti₂AlC: space group P6_3/mmc, 8 atoms in the primitive cell, 13.62 Å³ per atom, 4.11 g/cm³", "Neighbours: Ti has 3 C at 2.09 Å, 9 Ti (3 at 2.87 and 6 at 3.04 Å) and 3 Al at 2.87 Å. Al has 6 Ti at 2.87 Å and 6 Al at 3.04 Å [anticuboctahedron]. C has 6 Ti at 2.09 Å [CTi₆ octahedron, angles 87 to 93°].", "Formation energy: −0.753 eV per atom, from ω-Ti (space group P6/mmm; PBEsol puts this form 14 meV per atom lower than hcp Ti), fcc Al (space group Fm-3m) and graphite (space group P6_3/mmc).", "Magnetism: no moments. No lower state came from starting with parallel spins.", "Band gap (PBEsol): none, so it is a metal. The density of states at the Fermi level, averaged over about 0.1 eV, is 0.32 per eV per atom."]}, "run_times": {"this_calculation": ["PBEsol single point, 5 runs (8 atoms): from 3 s (432 k-points, light settings) to 9 s (432 k-points, spin-polarised, light settings) on 4 vCPUs (Intel Xeon), summing to 32 s.", "PBEsol relaxation (8 atoms, 432 k-points, 6 steps): 16 s on 4 vCPUs (Intel Xeon).", "PBEsol single point with band energies (8 atoms, 507 k-points, bands at 174 k-points): 7 s on 4 vCPUs (Intel Xeon).", "Together these used 3.7 vCPU-minutes."]}}